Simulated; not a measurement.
{"formula": "Rh3Ir4Pt2", "space_group": "C2/m", "property": "plasma frequency and Fermi velocity", "method": {"name": "r²SCAN", "program": "The DFT code and BoltzTraP2 26.3.1", "known_error": "In our tests on 28 metals, its plasma frequencies missed the measured ones by 13% in the median and were mostly too high, most of all in the magnets Fe and FeSn, at 1.7 and 2.6 times the measured."}, "notes": ["BoltzTraP2 interpolated the bands from 10432 irreducible k-points. The sums over the Fermi surface are at 300 K, without spin–orbit coupling. The plasma frequency is Drude's, unscreened. All electrons are taken to have one mean free path λ, which isn't calculated. Correlations that make electrons heavier are left out."], "caution": "Some of these results are doubtful; see the notes after them.", "structure": {"cell": {"a": 11.538, "b": 3.845, "c": 6.103, "beta": 108.35}, "sites": [["Rh", "2a", 0, 0, 0], ["Rh", "4i", 0.109, 0, 0.6596], ["Ir", "4i", 0.2219, 0, 0.3428], ["Ir", "4i", 0.4425, 0, 0.6595], ["Pt", "4i", 0.3351, 0, 0.0004]], "relaxed_in": "r²SCAN", "starting_structure": "a calculated one from the Alexandria database"}, "values": {"plasma_frequency_eV": 6.63, "rms_fermi_velocity_1e5_m_per_s": 4.57, "resistivity_times_mean_free_path_1e-16_ohm_m2": 5.52, "lowest_plasma_frequency_eV": 6.13, "highest_plasma_frequency_eV": 6.97, "resistivity_times_mean_free_path_along_best_axis_1e-16_ohm_m2": 5.03, "resistivity_times_mean_free_path_along_worst_axis_1e-16_ohm_m2": 6.53}, "ground_state": {"method": "r²SCAN", "program": "dft", "energy_above_hull_meV_per_atom": 26, "magnetic_order": "none"}, "notes_on_the_results": {"notes": ["The plasma frequency is 6.97 eV along [10−1], 6.76 along b and 6.13 at 24° from the normal to the ab plane, with a root mean square of 6.63. On their own k-mesh, these sums have 1.15 states per eV and atom at the Fermi level.", "The resistivity times λ is 5.03 × 10⁻¹⁶ Ω m² at 2° from [10−1], 5.22 along b and 6.53 at 21° from the normal to the ab plane, with a harmonic mean of 5.52.", "These figures aren't quite converged: between the two densest k-meshes that were used, the lowest, the middle and the highest plasma frequency differ by 0.23, 0.25 and 0.30 eV, and their root mean square by 4%."]}, "run_times": {"this_property": ["r²SCAN single point with band energies, 22 runs (9 atoms, 360 k-points): from 12 s (bands at 168 k-points) to 53 s (bands at 838 k-points) on 16 vCPUs, summing to 9.7 min.", "BoltzTraP2, band interpolation and Boltzmann transport, 3 runs (9 atoms): from 4 s (9 bands, 168 irreducible k-points) to 17 s (10 bands, 1,171 irreducible k-points) on 4 vCPUs (AMD EPYC), summing to 27 s.", "BoltzTraP2, band interpolation and Boltzmann transport, 2 runs (9 atoms, 11 bands): 34 s (3,350 irreducible k-points) and 7.4 min (10,432 irreducible k-points) on 32 vCPUs (Intel Xeon).", "Together these used 6.9 vCPU-hours."]}}